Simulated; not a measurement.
{"formula": "Ba3Sb2Se7", "space_group": "C2/c", "property": "orbital make-up of the electronic states", "method": {"name": "r²SCAN+rVV10, with Löwdin's projections of the states", "program": "our DFT code", "known_error": "In our tests on 61 crystals, our DFT code and VASP agreed within 0.05 eV on a centre and 1 point on a share nine times in ten, but another choice of orbitals often changes a share by 10 to 60% of itself, and typically moves a centre by 0.1 eV, or by 0.3 for an early metal's d and 0.7 for a metal's p."}, "notes": ["Our DFT code projects the states on free atoms' orbitals, made orthogonal by Löwdin's method, and our own script averages over energy, so counts and shares are approximate.", "A shell's centre is the mean energy of the middle 80% of its filled states, over all its element's atoms, and its marks are the means around their 10% and 90% points. Its count includes its share of the bonds, so a formally empty shell has one too.", "Energies are from the valence-band top, and states are counted down to −17 eV. A shell may have gaps between its marks, so its centre is a mean and needn't be a level. Weight in a distant band can pull a mark far out, and the centre too.", "The shares of the highest filled and the lowest empty state are means over any states that are degenerate with them. Those within 0.3 eV can differ, since a flatter band nearby can outweigh that state.", "The rest of the states lies in shells that aren't named, such as most elements' outer s, or in no orbital, as between the atoms. Most metals' empty p shells aren't projected on, so their neighbours' counts and shares take in part of that weight.", "The empty d shell of Ba is projected on for the shares, and not for the counts.", "The d shell of Ba is wide enough to take in part of the neighbours' states, so its weight in the filled states can be too high.", "These states are calculated without spin–orbit coupling, which would split Ba 5p, Sb 5p and Se 4p.", "The remaining notes are on the crystal's structure and ground state.", "The gap in r²SCAN+rVV10 is typically 20 to 30% too narrow, by our tests."], "values": {"filled_shells": {"Ba 5p": {"electrons_per_atom": 6.0, "centre_eV": -12.18, "lower_mark_eV": -12.9, "upper_mark_eV": -11.4}, "Sb 5s": {"electrons_per_atom": 1.8, "centre_eV": -8.25, "lower_mark_eV": -12.8, "upper_mark_eV": -2.3}, "Sb 5p": {"electrons_per_atom": 2.6, "centre_eV": null, "lower_mark_eV": null, "upper_mark_eV": -0.9}, "Se 4p": {"electrons_per_atom": 4.8, "centre_eV": -1.71, "lower_mark_eV": -4.4, "upper_mark_eV": -0.3}}, "shares_within_0.3_eV_of_the_valence_band_top_percent": {"Se 4p": 81, "Sb 5p": 7, "Ba 5d": 5, "Sb 5s": 4, "the rest": 3}, "shares_within_0.3_eV_of_the_conduction_band_bottom_percent": {"Se 4p": 71, "Sb 5p": 9, "Ba 5d": 4, "Sb 5s": 3, "the rest": 13}, "shares_of_the_highest_filled_state_percent": {"Se 4p": 78, "Sb 5p": 10, "Ba 5d": 6, "Sb 5s": 5, "the rest": 2}, "shares_of_the_lowest_empty_state_percent": {"Se 4p": 63, "Sb 5p": 14, "Ba 5d": 5, "Sb 5s": 4, "the rest": 13}}, "structure": {"cell": {"a": 18.955, "b": 12.715, "c": 13.597, "beta": 109.9}, "sites": [["Ba", "8f", 0.099, 0.0055, 0.1721], ["Ba", "8f", 0.1038, 0.4969, 0.174], ["Ba", "8f", 0.1323, 0.2523, 0.4442], ["Sb", "8f", 0.0848, 0.2723, 0.9037], ["Sb", "8f", 0.2341, 0.0281, 0.9916], ["Se", "8f", 0.051, 0.253, 0.1823], ["Se", "8f", 0.0547, 0.2501, 0.632], ["Se", "8f", 0.0812, 0.4801, 0.9109], ["Se", "8f", 0.0852, 0.012, 0.9137], ["Se", "8f", 0.15, 0.2511, 0.1123], ["Se", "8f", 0.2466, 0.1045, 0.6389], ["Se", "8f", 0.2491, 0.1064, 0.3593]], "relaxed_in": "r²SCAN+rVV10", "starting_structure": "a calculated one from the Materials Project"}, "ground_state": {"method": "r²SCAN+rVV10", "program": "our DFT code", "energy_above_hull_meV_per_atom": 0, "magnetic_order": "none"}, "notes_on_the_results": {"notes": ["Part of Sb 5p lies far down, among the s bands, which pull its lower mark down to −10.1 eV, and can pull its centre too, which comes out at −3.33 eV, so neither is given as a value.", "The highest energy at which Ba 5p holds most of the states is −11.70 eV, with no empty range between that and the next filled states."]}, "run_times": {"this_property": ["Our DFT code, r²SCAN+rVV10 single point with density of states, 2 runs (48 atoms, 3×3×3 k-mesh, 180-point k-mesh for the density of states): 9.7 to 10 min each on 16 vCPUs (AMD EPYC).", "Of these, the runs added for the analysis of the shells (methods run: r²SCAN+rVV10) used 2.6 vCPU-hours.", "Of these, the runs added for the analysis of the band edges (methods run: r²SCAN+rVV10) used 2.7 vCPU-hours.", "A calculation may also rest on runs that weren't added for it."]}}